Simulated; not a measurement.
{"formula": "SrEuH2I2", "space_group": "P4mm", "property": "relaxed structure and formation energy", "method": {"name": "r²SCAN+rVV10", "program": "our DFT code", "known_error": "On layered crystals in our tests, it missed measured formation enthalpies by 0.08 eV per atom and volumes by 1.9% on average. Its competing phases and elements may have used any of our builds. Put on one zero, their energies agreed within 0.13 meV per atom in nine of ten, but about one magnetic run in fifty ended in another state."}, "notes": ["The values with spin–orbit coupling rest on a further run, with no atom moved and the spins started along c. All the others leave it out. In our tests on six compounds, our DFT code and VASP differed by 0.01 eV per atom on average in the coupling's effect on the formation energy.", "The hull is built from a list of measured and predicted phases of these elements, in the same method. Most of those were relaxed by a learned potential and then loosely by DFT, which in a few left the potential's cell as it was.", "The formation energy leaves out zero-point energy, which matters with so much hydrogen.", "A label such as I1 counts that element's sites, in the structure's order.", "Our list of phases has no other structure of this formula, so none was compared.", "r²SCAN can make the volume of a compound of divalent Eu 5% too small.", "With spin–orbit coupling a gap in r²SCAN+rVV10 is usually too narrow, so it needn't be nearer the real one than the gap without.", "r²SCAN+rVV10 can choose the wrong magnetic order, or give one to a crystal that really has none."], "caution": "Some of these results are doubtful; see the notes after them.", "structure": {"cell": {"a": 4.253, "c": 8.378}, "sites": [["Sr", "1a", 0, 0, 0], ["Eu", "1b", 0.5, 0.5, 0.3061], ["H", "2c", 0.5, 0, 0.1563], ["I", "1a", 0, 0, 0.4805], ["I", "1b", 0.5, 0.5, 0.8199]], "relaxed_in": "r²SCAN+rVV10", "before_relaxation": {"source": "a calculated one from the Open Quantum Materials Database", "space_group": "P4mm", "cell": {"a": 4.246, "c": 8.493}, "sites": [["Sr", "1a", 0, 0, 0], ["Eu", "1b", 0.5, 0.5, 0.3003], ["H", "2c", 0.5, 0, 0.1538], ["I", "1a", 0, 0, 0.4679], ["I", "1b", 0.5, 0.5, 0.8175]]}}, "values": {"formation_energy_eV_per_atom": -1.364, "energy_above_hull_meV_per_atom": 3, "cohesive_energy_eV_per_atom": 3.35, "band_gap_eV": 0.88, "gap_is_direct": false, "least_direct_gap_eV": 0.93, "density_g_per_cm3": 5.43, "volume_Å3_per_atom": 25.26, "magnetic_order": "ferromagnetic", "kind_of_order_is_decided_in_this_method": false, "net_moment_μB_per_formula_unit": 7.0, "formation_energy_with_spin_orbit_eV_per_atom": -1.352, "band_gap_with_spin_orbit_eV": 0.61, "dimensions_of_bonding": 2, "is_polar": true, "nearest_neighbours_Å": {"Eu–H": 2.47, "Sr–H": 2.5, "Eu–I": 3.34, "Sr–I": 3.37}, "neighbours": {"Sr": "4 H at 2.50 Å and 4 I at 3.37 Å [SrH₄I₄ square antiprism; 1 more I at 4.03 Å]", "Eu": "4 H at 2.47 Å and 4 I at 3.34 Å [EuH₄I₄ square antiprism; 1 more I at 4.07 Å]", "H": "2 Eu at 2.47 Å and 2 Sr at 2.50 Å", "I1": "4 Eu at 3.34 Å", "I2": "4 Sr at 3.37 Å"}, "shortest_distances_of_other_pairs_Å": {"Sr–Eu": 3.95}, "lowest_mixture_of_other_formulas": [{"formula": "EuHI", "space_group": "P4/nmm", "share_of_atoms": 0.5, "formation_energy_eV_per_atom": -1.347, "structure_is_by_analogy": true}, {"formula": "SrHI", "space_group": "P4/nmm", "share_of_atoms": 0.5, "formation_energy_eV_per_atom": -1.387, "structure_is_from": "the Materials Project"}], "energy_above_that_mixture_meV_per_atom": 3}, "notes_on_the_results": {"notes": ["DFT reaches this structure both by itself and after a learned potential has taken the relaxation's first steps. No distortion of lower symmetry was looked for, except any that an order of spins or orbitals brings, so the crystal may be unstable against one.", "The lowest orders that were compared lie within 1 meV per magnetic atom of each other, so in this method the crystal would order only below about 10 K, if at all, unless other pairs of spins couple more strongly.", "Through its 4 H and 4 I, Sr shares faces with 4 Sr, edges with 4 Eu, and corners with 4 Sr. Through its 4 H and 4 I, Eu shares faces with 4 Eu, edges with 4 Sr, and corners with 4 Eu.", "The strongest bonds, judged by their lengths, form layers, and the shortest contact between those is I–I at 4.14 Å.", "The formation energy is relative to fcc Sr (ferromagnetic in r²SCAN+rVV10, unlike the real metal; the moments lower that metal by about 8 meV per Sr atom), distorted bcc Eu (antiferromagnetic in r²SCAN+rVV10), H₂ molecules and solid I₂.", "The magnetic order is undecided, since the lowest states are too close to rank with confidence.", "The gap depends on the order: in r²SCAN+rVV10 and on the same k-points, another state, with opposed spins and no net moment, has a gap that is 0.21 eV wider.", "The band gap is indirect, from X to M. Both edges of the gap belong to the majority spin. The least direct gap within one spin lies at M. r²SCAN puts europium's filled 4f states too high, so the real gap may be much wider than r²SCAN's."]}, "run_times": {"relaxation_and_ground_state": ["The learned potential PET-OMat, first guess at the structure, which DFT may not use (6 atoms): 8 s on 4 vCPUs (AMD EPYC).", "Our DFT code, r²SCAN+rVV10 single point, 12 runs (spin-polarised): from 15 s (6 atoms, 72 k-points, light settings) to 55 s (6 atoms, 288 k-points) on 4 vCPUs (Intel Xeon), summing to 5.9 min.", "Our DFT code, r²SCAN+rVV10 relaxation, 4 runs (spin-polarised): from 12 s (6 atoms, 294 k-points, 2 steps) to 32 s (12 atoms, 144 k-points, 4 steps) on 16 vCPUs (Intel Xeon), summing to 77 s.", "Our DFT code, r²SCAN+rVV10 relaxation, 2 runs (6 atoms, spin-polarised): 35 s (64 k-points, 4 steps) and 46 s (128 k-points, 2 steps) on 4 vCPUs (Intel Xeon).", "Our DFT code, r²SCAN+rVV10 single point with band energies (6 atoms, 288 k-points, bands at 108 k-points, spin-polarised): 26 s on 16 vCPUs (Intel Xeon).", "Our DFT code, r²SCAN+rVV10 single point with band energies, 3 runs (6 atoms, spin-polarised): from 18 s (72 k-points, bands at 14 k-points) to 44 s (288 k-points, bands at 31 k-points) on 4 vCPUs (Intel Xeon), summing to 90 s.", "Our DFT code, r²SCAN+rVV10+SOC single point with band energies (6 atoms, 72 k-points, bands at 14 k-points): 57 s on 4 vCPUs (Intel Xeon).", "Our DFT code, r²SCAN+rVV10+SOC single point with band energies (6 atoms, 72 k-points, with a search for the band edges over many further k-points): 15 s on 16 vCPUs (Intel Xeon).", "Together these used 71 vCPU-minutes."]}}